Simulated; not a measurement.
{"formula": "BaLaAuTe3", "space_group": "Cmcm", "property": "surface energy and band edges", "of": {"face": "(0 0 1)", "termination": "half a plane of BaAuTe, with Te at 2.22 Å beneath it as cut"}, "method": {"name": "r²SCAN+rVV10 on a slab, with HSE06 for the band edges that are marked so", "program": "dft", "known_error": "In our tests on ten faces, ionisation energies were on average 0.4 eV off in HSE06 and 0.8 in r²SCAN, and up to 1.1 and 1.7 too low (MgO), and seven faces' affinities 0.3 and 0.4 eV off on average, and up to 0.9 and 1.2; the surface energy is untested."}, "notes": ["The band edges are the crystal's own, and leave out the face's states in the gap.", "The cut leaves half of one plane on each side, and a face that ends in a whole plane can have very different values.", "The cut breaks 8.8 Ba–Te (3.53 to 4.01 Å), 2.9 Au–Te (2.78 Å) and 2.9 La–Te (3.18 Å) bonds per nm², besides 5.8 La–Au (3.75 Å) contacts, for the two new faces together.", "The slab is bare and stoichiometric. A learned potential (PET-OMat) chose its cut and starting positions, from which r²SCAN+rVV10 relaxed it, with its middle held. A reconstruction may have been missed.", "The remaining notes are on the crystal's structure and ground state.", "Without spin–orbit coupling, a narrow gap in r²SCAN+rVV10 of a compound of Sb, Te, Hg or Tl can be too wide as well as too narrow.", "With spin–orbit coupling a gap in r²SCAN+rVV10 is usually too narrow, so it needn't be nearer the real one than the gap without."], "structure": {"cell": {"a": 4.558, "b": 15.025, "c": 11.762}, "sites": [["Ba", "4c", 0, 0.2461, 0.25], ["La", "4a", 0, 0, 0], ["Au", "4c", 0, 0.5333, 0.25], ["Te", "4c", 0, 0.92, 0.25], ["Te", "8f", 0, 0.3553, 0.5614]], "relaxed_in": "r²SCAN+rVV10", "starting_structure": "a calculated one from the Alexandria database", "slab": {"atoms": 48, "thickness_A": 23.5, "surface_cell": {"a": 4.56, "b": 15.02, "gamma": 90.0}}}, "values": {"surface_energy_J_per_m2": 0.57, "ionisation_energy_eV": 4.73, "electron_affinity_eV": 3.61, "ionisation_energy_hse06_eV": 4.9, "electron_affinity_hse06_eV": 3.52, "gap_at_face_eV": 0.85, "filled_surface_states_above_valence_top_eV": 0.26, "tensile_surface_stress_averaged_over_directions_N_per_m": -0.1, "outer_atoms_move_out_from_slab_middle_A": {"Ba": -0.6, "Te": 0.35, "Au": -0.55}}, "ground_state": {"method": "r²SCAN+rVV10", "program": "dft", "energy_above_hull_meV_per_atom": 0, "magnetic_order": "none"}, "notes_on_the_results": {"notes": ["The values leave out spin–orbit coupling, which takes the crystal's gap from 1.11 to 0.96 eV, and can move both band edges."]}, "run_times": {"this_property": ["The learned potential PET-OMat, first guess at the structure, which DFT may not use (12 atoms): 7 s on 4 vCPUs (AMD EPYC).", "The learned potential PET-OMat, screening and relaxations of candidate slabs, 3 runs (at most 128 atoms): from 29 s (1 face) to 4.0 min (14 faces) on 16 vCPUs (Intel Xeon), summing to 5.2 min.", "r²SCAN+rVV10 relaxation in a fixed cell, 6 runs (cell with vacuum): from 27 s (24 atoms, 8 k-points, 5 steps) to 97 s (72 atoms, 4 k-points, 6 steps) on 16 vCPUs (AMD EPYC), summing to 5.1 min.", "r²SCAN+rVV10 single point, 9 runs: from 12 s (24 atoms, 30 k-points) to 59 s (48 atoms, 14 k-points, cell with vacuum) on 16 vCPUs (AMD EPYC), summing to 4.3 min.", "r²SCAN+rVV10 single point, 4 runs: from 19 s (12 atoms, 32 k-points) to 53 s (24 atoms, 8 k-points, cell with vacuum) on 4 vCPUs (AMD EPYC), summing to 2.5 min.", "r²SCAN+rVV10 single point with band energies, 3 runs (cell with vacuum): from 68 s (36 atoms, 21 k-points, bands at 18 k-points) to 2.3 min (72 atoms, 4 k-points, bands at 12 k-points) on 16 vCPUs (AMD EPYC), summing to 5.6 min.", "r²SCAN+rVV10 single point with band energies, 2 runs (12 atoms, bands at 1 k-point): 14 s (24 k-points) and 15 s (48 k-points) on 4 vCPUs (AMD EPYC).", "HSE06 single point with band energies (12 atoms, 48 k-points, bands at 2 k-points): 25 s on 32 vCPUs (AMD EPYC).", "HSE06 single point, 3 runs (cell with vacuum): from 78 s (24 atoms, 8 k-points) to 3.3 min (48 atoms, 4 k-points) on 16 vCPUs (AMD EPYC), summing to 7.0 min.", "Together these used 7.7 vCPU-hours.", "These runs were for 3 cuts of its faces together."]}}